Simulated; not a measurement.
{"formula": "C12H12ClCuN5O6", "space_group": "P-1", "property": "Bader charges", "method": {"name": "r²SCAN+rVV10, with Bader's analysis of the density", "program": "our DFT code", "known_error": "In our tests on over 100 crystals, our DFT code's and VASP's mean charges of an element differed by 0.01 e in the median, and by about 0.3 e at most, in perchlorates, where our DFT code's match a calculation with all the electrons."}, "notes": ["Sites are numbered by element in the order of the structure's list, and are given only where an element's atoms differ by 0.05 e or more.", "A Bader charge is not an oxidation state: in a salt it's usually smaller, and in an alloy it also counts how the atoms share the space.", "Our own script averages the atoms' charges, and gives any maximum of the density on a bond between two like atoms of a non-metal or metalloid to those atoms.", "The remaining notes are on the crystal's structure and ground state.", "Without a U, the gap in r²SCAN+rVV10 of a compound with moments on an open d shell can be several times too narrow.", "r²SCAN+rVV10 can choose the wrong magnetic order, or give one to a crystal that really has none."], "structure": {"cell": {"a": 9.117, "b": 9.819, "c": 9.941, "alpha": 110.06, "beta": 109.04, "gamma": 105.08}, "sites": [["Cu", "2i", 0.2053, 0.2143, 0.1215], ["C", "2i", 0.0097, 0.4476, 0.8197], ["C", "2i", 0.0271, 0.4198, 0.1467], ["C", "2i", 0.1007, 0.7438, 0.9567], ["C", "2i", 0.1241, 0.7023, 0.2866], ["C", "2i", 0.2205, 0.7568, 0.6791], ["C", "2i", 0.2389, 0.6166, 0.6601], ["C", "2i", 0.2885, 0.714, 0.3569], ["C", "2i", 0.3128, 0.9651, 0.0979], ["C", "2i", 0.3149, 0.5754, 0.3174], ["C", "2i", 0.3656, 0.8993, 0.7589], ["C", "2i", 0.4023, 0.6225, 0.7195], ["C", "2i", 0.4754, 0.1046, 0.1874], ["O", "2i", 0.0319, 0.038, 0.3217], ["O", "2i", 0.1431, 0.2446, 0.5872], ["O", "2i", 0.2248, 0.2606, 0.9238], ["O", "2i", 0.2764, 0.2734, 0.4244], ["O", "2i", 0.2954, 0.09, 0.5271], ["O", "2i", 0.5025, 0.6755, 0.131], ["N", "2i", 0.0407, 0.8555, 0.9691], ["N", "2i", 0.1745, 0.9951, 0.058], ["N", "2i", 0.1885, 0.4311, 0.2132], ["N", "2i", 0.2725, 0.8074, 0.037], ["N", "2i", 0.4574, 0.2427, 0.2096], ["H", "2i", 0.1, 0.8084, 0.3159], ["H", "2i", 0.1396, 0.4606, 0.8764], ["H", "2i", 0.0954, 0.7574, 0.634], ["H", "2i", 0.1448, 0.1706, 0.819], ["H", "2i", 0.1307, 0.5027, 0.6024], ["H", "2i", 0.3335, 0.2957, 0.9179], ["H", "2i", 0.3963, 0.8283, 0.4416], ["H", "2i", 0.3565, 0.0118, 0.7792], ["H", "2i", 0.4414, 0.5811, 0.3735], ["H", "2i", 0.4206, 0.516, 0.7115], ["H", "2i", 0.416, 0.7121, 0.088], ["H", "2i", 0.4385, 0.2518, 0.7543], ["Cl", "2i", 0.1859, 0.1613, 0.4652]], "relaxed_in": "r²SCAN+rVV10", "starting_structure": "a measured one from the Crystallography Open Database"}, "values": {"mean_charges_e": {"Cu": 1.18, "C": 0.35, "O": -1.12, "N": -1.07, "H": 0.28, "Cl": 3.31}, "charges_of_unlike_sites_e": {"C1": 0.0, "C2": 0.51, "C3": 1.06, "C4": -0.01, "C5": -0.01, "C6": 0.0, "C7": -0.01, "C8": 1.06, "C9": 0.55, "C10": 0.01, "C11": 0.55, "C12": 0.51, "O1": -1.07, "O2": -1.05, "O3": -1.24, "O4": -1.05, "O5": -1.04, "O6": -1.23, "N1": -0.75, "N2": -0.75, "N3": -1.29, "N4": -1.24, "N5": -1.29, "H1": 0.12, "H2": 0.13, "H3": 0.1, "H4": 0.61, "H5": 0.09, "H6": 0.64, "H7": 0.1, "H8": 0.1, "H9": 0.1, "H10": 0.11, "H11": 0.62, "H12": 0.6}, "mean_basin_volumes_Å3": {"Cu": 10.1, "C": 9.7, "O": 17.4, "N": 12.9, "H": 4.6, "Cl": 5.4}}, "ground_state": {"method": "r²SCAN+rVV10", "program": "our DFT code", "energy_above_hull_meV_per_atom": 429, "magnetic_order": "antiferromagnetic"}, "run_times": {"this_property": ["Our DFT code, r²SCAN+rVV10 single point with Bader charges (74 atoms, 4×4×4 k-mesh, spin-polarised): 7.0 min on 16 vCPUs (Intel Xeon)."]}}